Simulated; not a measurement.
{"film": "amorphous Al₂SiO₅", "guest": "Zr", "charge": "+3", "method": "Plane-wave PAW DFT in our DFT code, at Γ, in fixed periodic cells with one added atom of the guest. Many starts were proposed by a learned potential, and r²SCAN found every structure here, with a cutoff of 330 eV, coarse grids and a held total spin. Energies are single points at those structures, with a free spin and the program's search for lower electronic states, in r²SCAN, r²SCAN+rVV10 and PBEsol at 570 eV, and in HSE06 and DD-PBE0 at 510 eV. (The cutoffs are smooth, and the program's warnings quote their upper ends, 10% higher.) Another method may prefer another site, spin or path than r²SCAN's. DD-PBE0 is PBE0 with 1/ε∞ of exact exchange, here 0.39. A full shell with a wide gap was tested for a magnetic state only in r²SCAN. There is no spin–orbit coupling, and no thermal or zero-point term. A cell's highest filled and lowest empty Kohn–Sham levels are given where they lie at the guest, shifted for its images, which can put them outside the gap.", "cells": "The film is modelled by 6 periodic cells, with no surface, which were chosen from 8 for a low energy, a wide gap and few dangling bonds. First the learned potential PET-MAD-S 1.6 quenched them from the melt at a median rate of about 70 K/ps, with springs to keep hot anions from pairing. r²SCAN, in an earlier build of our DFT code, then aged each by keeping whichever of over 100 local disturbances lowered it, and r²SCAN+rVV10 relaxed it to zero stress. This record uses 2 of them.", "check_against_measurements": "This film and charge haven't been checked. In the method's main check, which it missed, singly charged ions' barriers in SiO₂ and As₂Se₃ were about a quarter too low. Six looser comparisons were from 56% too low to 31% too high, and four disputed or doubtful measurements were missed by factors of 2 to 9.", "known_errors": "Cells' barriers scatter by a median 21% of their mean. A missed chain leaves a barrier too high, and a missed site too low. Searched twice as hard from another seed, 11 barriers under 2.8 eV moved by a mean of 7% (37% at worst). Higher ones are usually too high: 11 moved by a mean of 12% (39% at worst), mostly downwards. The RPA, at r²SCAN's structures, differed from 113 full shells' barriers by a mean of 4%, and VASP's r²SCAN from 14 barriers by 1%. In cells four times as large, 9 barriers at charge +1 moved by a mean of 1.4%, and 3 other saddles weren't found again. Real films have rarer and deeper traps, and other defects, than a few small cells do.", "film_alone": {"atoms_in_a_cell": {"Al": 28, "O": 70, "Si": 14}, "density_g_per_cm3": 2.85, "r²SCAN_permittivity_at_Γ_as_a_median_of_three_cells": {"static": 6.53, "optical": 2.55}, "gap_at_Γ_eV": {"r²SCAN": 4.64, "r²SCAN+rVV10": 4.55, "PBEsol": 3.92, "HSE06": 5.75, "DD-PBE0": 7.94}}, "definitions": "A cell's barrier is the highest top on the lowest chain of hops found that takes the guest from its lowest site to a site at least 10 Å away, and counts from the lowest site. The search, in r²SCAN, pulled the guest from the low sites in many directions, ran elastic bands between some of them, converged the saddles that mattered, and relaxed to both sides of each. The other methods were run only at the first site and r²SCAN's one or two highest tops, so they can miss their own highest. It's that atom's own barrier, with no field and no other defect. The charge is the whole cell's, and the barrier has no correction for its images. The film's strain energy is that of its atoms as they stand, with the guest taken away, over the untouched film. Its lasting change compares the last site with the first, each emptied and relaxed. Two of the film's atoms count as bonded up to 0.33 Å over their covalent radii's sum, unless both are Si, Ge, B or P and they share two or more N, O or C neighbours. A bond is listed as broken or made only if their distance also changes by over 0.5 Å, and a metal's contacts with metals, Si or Ge aren't listed.", "this_charge's_mean_energy_over_the_stablest_at_mid-gap_eV": {"r²SCAN": 0.0, "HSE06": 0.0}, "mean_barrier_eV": {"r²SCAN": 3.1, "r²SCAN+rVV10": 3.1, "PBEsol": 2.8, "HSE06": 3.08, "DD-PBE0": 3.22}, "methods_spread_percent_of_r²SCAN's": 14, "methods_agree_on_the_cells'_order": true, "rates": {"about": "log₁₀ of the rate a second of such a move, from each method's mean barrier, with an assumed prefactor of 10¹³ a second, no field, and the film and the charge unchanged. An error of 0.2 eV is 1.5 powers of ten at 400 °C.", "100 °C": {"r²SCAN": -28.9, "r²SCAN+rVV10": -28.9, "PBEsol": -24.8, "HSE06": -28.6, "DD-PBE0": -30.5, "r²SCAN's_slowest_and_fastest_cells": [-36.4, -21.4]}, "400 °C": {"r²SCAN": -10.2, "r²SCAN+rVV10": -10.2, "PBEsol": -8.0, "HSE06": -10.1, "DD-PBE0": -11.1, "r²SCAN's_slowest_and_fastest_cells": [-14.4, -6.1]}}, "by_cell": {"cell 1": {"search": "6 paths that a learned potential proposed, 584 pulls (29 of them drawing together atoms of the film that had lost a bond) and 14 bands met 218 sites and 45 converged saddles, in 21,703 force calls, of which the last 7,651 gained little or nothing.", "barrier_eV": {"r²SCAN": 3.66, "r²SCAN+rVV10": 3.67, "PBEsol": 3.2, "HSE06": 3.54, "DD-PBE0": 3.67}, "r²SCAN": {"lowest_site": {"film's_bonds_changed": {"broken": {"Al–O": 9, "Si–O": 1}, "made": {"Al–O": 7, "Si–O": 1}}, "neighbours_Å": "O 2.03, O 2.20, O 2.31, O 2.38, O 2.46, O 2.52, O 2.54", "guest's_Bader_charge_e": 2.2, "cell's_moment_μB": 1.0, "guest's_Hirshfeld_moment_μB": 0.79, "highest_filled_level": {"over_the_film's_valence_edge_eV": 1.93, "share_on_the_guest": 0.72}, "film's_strain_energy_eV": 5.79, "atoms_within_3.6_Å_of_the_guest_xyz": "O 1.03 -0.64 1.63; O -0.40 1.94 -0.95; O 1.17 -1.10 -1.65; O -1.25 1.41 1.46; O -0.26 -2.45 0.03; O -1.52 0.00 -2.01; O 1.28 1.94 1.02; Al -0.55 2.84 0.61; Si -0.92 1.46 -2.43; Al 2.18 0.81 2.11; Al 0.88 -2.58 1.64; Al 0.70 -2.78 -1.44; O 0.43 1.06 -3.24; Al 1.11 -0.53 -3.30"}, "highest_top": {"distance_from_the_lowest_site_Å": 6.2, "film's_bonds_changed_since_then": {"broken": {"Al–O": 5}, "made": {"Al–O": 6}}, "neighbours_Å": "O 2.04, O 2.06, O 2.11, O 2.52, O 2.59, O 2.71, O 2.72, O 3.00, Al 3.21", "guest's_Bader_charge_e": 2.11, "cell's_moment_μB": 1.0, "guest's_Hirshfeld_moment_μB": 0.65, "highest_filled_level": {"over_the_film's_valence_edge_eV": 0.57, "share_on_the_guest": 0.59}, "lowest_empty_level": {"over_the_film's_valence_edge_eV": 2.39, "share_on_the_guest": 0.4}, "film's_strain_energy_eV": 6.75, "atoms_within_3.6_Å_of_the_guest_xyz": "O 1.13 0.99 1.37; O 0.86 -1.56 1.03; O -1.29 0.54 -1.57; O 0.18 2.46 -0.51; O -1.82 -1.74 -0.59; Al 0.98 -0.46 2.40; Si -1.47 -1.04 -1.99; O 0.10 -1.47 -2.28; O -1.91 1.77 0.79; Al -1.64 2.17 -0.89; O 2.43 -1.42 -1.06; O -0.70 -0.62 2.95; Al 3.18 0.09 -0.47; Al 1.14 2.32 -1.97; Al 1.24 2.91 1.21; O 2.66 1.36 -1.82; Al 2.47 -2.44 0.47"}, "hops": [{"top_eV": 2.07, "neighbours_at_the_top_Å": "O 2.04, O 2.10, O 2.15, O 2.23, O 2.82, O 2.93", "next_site_eV": 1.35, "neighbours_there_Å": "O 2.14, O 2.15, O 2.23, O 2.24, O 2.26, O 2.33", "guest_moves_Å": 3.2, "film's_largest_move_Å": 1.5, "lesser_sites_passed": 3}, {"top_eV": 2.73, "neighbours_at_the_top_Å": "O 2.17, O 2.22, O 2.24, O 2.25, O 2.25, O 2.29", "next_site_eV": 1.67, "neighbours_there_Å": "O 2.17, O 2.21, O 2.25, O 2.26, O 2.27, O 2.29", "guest_moves_Å": 0.1, "film's_largest_move_Å": 1.7}, {"top_eV": 3.43, "neighbours_at_the_top_Å": "O 2.10, O 2.11, O 2.12, O 2.27, O 2.45, O 2.83", "next_site_eV": 1.0, "neighbours_there_Å": "O 1.96, O 2.18, O 2.20, O 2.36, O 2.39, O 2.42", "guest_moves_Å": 2.7, "film's_largest_move_Å": 0.6, "lesser_sites_passed": 1}, {"top_eV": 3.66, "neighbours_at_the_top_Å": "O 2.04, O 2.06, O 2.11, O 2.52, O 2.59, O 2.71, O 2.72, O 3.00, Al 3.21", "next_site_eV": 1.45, "neighbours_there_Å": "O 2.15, O 2.22, O 2.25, O 2.28, O 2.29, O 2.34, O 2.66", "guest_moves_Å": 4.5, "film's_largest_move_Å": 1.3, "lesser_sites_passed": 7}, {"top_eV": 2.57, "neighbours_at_the_top_Å": "O 2.04, O 2.12, O 2.14, O 2.23", "next_site_eV": 1.77, "neighbours_there_Å": "O 2.21, O 2.24, O 2.26, O 2.35, O 2.47, O 2.65, O 2.77", "guest_moves_Å": 2.5, "film's_largest_move_Å": 1.2, "lesser_sites_passed": 1}, {"top_eV": 2.95, "top_is": "the highest point of a pull or a band, as no saddle converged", "neighbours_at_the_top_Å": "O 2.04, O 2.18, O 2.27, O 2.27, O 2.41, O 2.57, O 2.94", "next_site_eV": 1.81, "neighbours_there_Å": "O 1.97, O 2.21, O 2.27, O 2.29, O 2.39, O 2.69", "guest_moves_Å": 1.5, "film's_largest_move_Å": 1.0}], "film's_bonds_changed_at_the_end": {"broken": {"Al–O": 6, "Si–O": 2}, "made": {"Al–O": 9, "Si–O": 2}}, "lasting_change_in_the_film_eV": 0.69}}, "cell 2": {"search": "13 paths that a learned potential proposed, 201 pulls and 8 bands met 127 sites and 44 converged saddles, in 9,309 force calls, of which the last 3,926 gained little or nothing.", "barrier_eV": {"r²SCAN": 2.55, "r²SCAN+rVV10": 2.52, "PBEsol": 2.41, "HSE06": 2.61, "DD-PBE0": 2.77}, "r²SCAN": {"lowest_site": {"film's_bonds_changed": {"broken": {"Al–O": 2, "Si–O": 1}, "made": {"Si–O": 1}}, "neighbours_Å": "O 2.15, O 2.20, O 2.24, O 2.28, O 2.32, O 2.44, O 2.56", "guest's_Bader_charge_e": 2.22, "cell's_moment_μB": 1.0, "guest's_Hirshfeld_moment_μB": 0.72, "highest_filled_level": {"over_the_film's_valence_edge_eV": 0.82, "share_on_the_guest": 0.65}, "lowest_empty_level": {"over_the_film's_valence_edge_eV": 2.84, "share_on_the_guest": 0.66}, "film's_strain_energy_eV": 3.93, "atoms_within_3.6_Å_of_the_guest_xyz": "O -0.01 2.13 -0.31; O 1.28 -1.78 -0.04; O -0.57 -1.05 -1.89; O -0.97 1.21 1.67; O -1.78 -1.46 0.27; O 1.48 0.28 -1.91; O -0.06 -0.95 2.38; Si -2.12 -1.45 -1.36; Si -0.52 2.71 1.17; Al 2.79 -0.96 0.50; Si 0.71 -0.77 -2.90; Si -1.16 0.13 2.89; O 3.33 0.57 -0.15; Si 0.76 -3.33 -0.17; O 2.63 -0.64 2.22; O -2.99 -0.29 -1.92; Al -0.38 3.11 -1.75"}, "highest_top": {"distance_from_the_lowest_site_Å": 7.0, "film's_bonds_changed_since_then": {"broken": {"Al–O": 2, "Si–O": 2}, "made": {"Al–O": 3, "Si–O": 1}}, "neighbours_Å": "O 2.02, O 2.12, O 2.18, O 2.31, O 2.68, O 2.69, O 2.91", "guest's_Bader_charge_e": 2.16, "cell's_moment_μB": 1.0, "guest's_Hirshfeld_moment_μB": 0.79, "highest_filled_level": {"over_the_film's_valence_edge_eV": 1.31, "share_on_the_guest": 0.71}, "lowest_empty_level": {"over_the_film's_valence_edge_eV": 2.69, "share_on_the_guest": 0.71}, "film's_strain_energy_eV": 6.15, "atoms_within_3.6_Å_of_the_guest_xyz": "O -0.73 1.51 -1.12; O -2.12 -0.01 0.13; O -0.60 -0.81 1.93; O 1.78 -0.78 1.26; O 1.64 1.82 1.07; O 1.40 0.56 -2.23; Si 0.65 -1.86 1.96; O 0.24 -2.82 0.65; Si 0.37 1.87 -2.26; Al -2.34 -0.35 1.86; Al -2.53 1.10 -1.23; Si 2.39 0.65 1.91; O 0.00 -1.51 -2.77"}, "hops": [{"top_eV": 1.42, "neighbours_at_the_top_Å": "O 2.11, O 2.24, O 2.28, O 2.41, O 2.43, O 2.51, O 2.59, O 2.89", "next_site_eV": 0.54, "neighbours_there_Å": "O 2.18, O 2.27, O 2.34, O 2.41, O 2.44, O 2.48, O 2.55, O 2.96", "guest_moves_Å": 2.7, "film's_largest_move_Å": 0.5, "lesser_sites_passed": 1}, {"top_eV": 1.98, "neighbours_at_the_top_Å": "O 2.21, O 2.27, O 2.27, O 2.31, O 2.48, O 3.00, O 3.00", "next_site_eV": 1.07, "neighbours_there_Å": "O 2.08, O 2.13, O 2.18, O 2.32, O 2.32, O 2.39", "guest_moves_Å": 3.0, "film's_largest_move_Å": 1.2, "lesser_sites_passed": 5}, {"top_eV": 2.43, "neighbours_at_the_top_Å": "O 1.97, O 2.17, O 2.25, O 2.25, O 2.45", "next_site_eV": 0.51, "neighbours_there_Å": "O 2.14, O 2.17, O 2.25, O 2.33, O 2.42, O 2.44, O 2.58", "guest_moves_Å": 2.6, "film's_largest_move_Å": 1.6, "lesser_sites_passed": 2}, {"top_eV": 2.55, "neighbours_at_the_top_Å": "O 2.02, O 2.12, O 2.18, O 2.31, O 2.68, O 2.69, O 2.91", "next_site_eV": 0.54, "neighbours_there_Å": "O 2.11, O 2.12, O 2.12, O 2.20, O 2.80, O 2.83", "guest_moves_Å": 3.7, "film's_largest_move_Å": 1.4, "lesser_sites_passed": 2}, {"top_eV": 1.2, "neighbours_at_the_top_Å": "O 2.08, O 2.09, O 2.20, O 2.32", "next_site_eV": 0.53, "neighbours_there_Å": "O 2.06, O 2.11, O 2.22, O 2.29, O 2.95", "guest_moves_Å": 0.4, "film's_largest_move_Å": 1.2, "lesser_sites_passed": 1}, {"top_eV": 1.34, "neighbours_at_the_top_Å": "O 1.93, O 2.10, O 2.26, O 2.58, O 2.91", "next_site_eV": 1.34, "neighbours_there_Å": "O 1.93, O 2.11, O 2.28, O 2.46, O 2.93, O 2.94", "guest_moves_Å": 1.8, "film's_largest_move_Å": 1.2, "lesser_sites_passed": 2}], "film's_bonds_changed_at_the_end": {"broken": {"Al–O": 5, "Si–O": 1}, "made": {"Al–O": 8, "Si–O": 1}}, "lasting_change_in_the_film_eV": 0.73}}}, "doubts": ["Some of these results are doubtful; see the notes after them."], "notes_on_the_results": {"doubts": ["In cell 2 the guest leaves the film damaged, so a lower way probably exists, which may be a collective one."]}, "run_times": ["further relaxations at one charge, in r²SCAN at the searches' cutoff, in our DFT code, 2 runs (113 atoms): 97 to 126 s each on one H100.", "a stretch of the search for hops, in r²SCAN at the searches' cutoff, in our DFT code, 4 runs (113 atoms): 620 to 3,487 s each on one H100.", "searches for saddles and their ends with a learned potential, and not DFT, 4 runs (113 atoms): 301 to 639 s each on one shared H100.", "saddles from proposed paths, in r²SCAN at the searches' cutoff, in our DFT code, 2 runs (113 atoms): 282 to 386 s each on one H100.", "bands that could complete a lower chain, in r²SCAN at the searches' cutoff, in our DFT code (113 atoms): 134 s on one H100.", "single points in r²SCAN, with the search for lower states, in our DFT code, 8 runs (112 to 113 atoms): 95 to 601 s each on 8 vCPUs (AMD EPYC 9755).", "single points in r²SCAN, then r²SCAN+rVV10, then PBEsol, with the search for lower states, in our DFT code, 5 runs (113 atoms): 142 to 208 s each on 8 vCPUs (AMD EPYC 9755).", "single points in HSE06, then DD-PBE0, with the search for lower states, in our DFT code, 5 runs (113 atoms): 24 to 43 s each on one H100.", "relaxations of the film with the guest taken out, in r²SCAN at the searches' cutoff, in our DFT code, 2 runs (112 atoms): 232 to 330 s each on 4 vCPUs (AMD EPYC 9755)."]}